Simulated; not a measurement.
{"title": "Selective deposition: Ru(tmm)(CO)₃ [tricarbonyl(trimethylenemethane)ruthenium] on a layer of the inhibitor SiMe₃(NMe₂) [(dimethylamino)trimethylsilane] on amorphous Al₂O₃ with 7.2 OH per nm²", "layer": {"each_molecule_binds_by": "SiMe₃(NMe₂) + H* → SiC₃H₉* + C₂H₇N", "molecules_in_the_full_cell": 3, "molecules_per_nm2": 2.7, "note": "The layer is taken as given here, whether or not it would form and last at a process's temperature."}, "notation": "A star marks what is bound to the surface, and an inhibitor's group is written as its formula in square brackets.", "series": [{"series": "Selective deposition: Ru(tmm)(CO)₃ [tricarbonyl(trimethylenemethane)ruthenium] on a layer of SiMe₃(NMe₂) [(dimethylamino)trimethylsilane] on each surface", "what_changes": "the surface"}, {"series": "Selective deposition: each precursor on a layer of SiMe₃(NMe₂) [(dimethylamino)trimethylsilane] on amorphous Al₂O₃ with 7.2 OH per nm²", "what_changes": "the precursor"}, {"series": "Selective deposition: Ru(tmm)(CO)₃ [tricarbonyl(trimethylenemethane)ruthenium] on a layer of each inhibitor on amorphous Al₂O₃ with 7.2 OH per nm²", "what_changes": "the inhibitor"}], "method": {"slab": "The slab was cut from a glass that the learned potential PET-MAD-S 1.6 quenched from the melt, and that r²SCAN+rVV10 relaxed to zero stress. Its lower part is held, and carries three split water molecules. That potential placed the water, and annealed the slab, and r²SCAN+rVV10 then chose among several forms. Learned potentials proposed the layer's packing. For this record DFT relaxed all but the 52 held atoms of the slab's 147 (Al₃₆Si₃C₉H₃₈O₆₁), in a periodic cell of 10.36 by 10.70 Å at 90° (1.11 nm²) that is 30 Å high. Those atoms and that height are the full layer's.", "dft": "Plane-wave PAW DFT, with a cutoff of 540 eV (around which the plane waves fade out), the Γ point alone, Gaussian smearing of 0.01 eV and a dipole correction. Each gas is one molecule in a box, at the same cutoff. Structures were converged on r²SCAN+rVV10's own forces, to 0.05 eV/Å, or at worst 0.1, unless a doubt says otherwise, by our optimiser, in which a learned potential only chooses the next point. Each energy is then a single point with a search for lower electronic states, magnetic ones included. The values in HSE06-D3(BJ), optB88-vdW, rev-vdW-DF2 and ωB97M-V are such single points on r²SCAN+rVV10's structures, and not those methods' own minima or saddles.", "search": "The structures were proposed by the potential PET-MAD (PET-MAD-S 1.6, learned from r²SCAN without spin), with D3(BJ) added. For binding, the whole precursor was dropped on the layer from up to 32 starts, and the lowest were briefly annealed with the layer. A reaction's own start counts as bound too, unless the potential's way in to it has a hump that would hinder it. A lower start behind such a hump is noted, or listed as a reaction if it binds by over 1.8 eV. Each search's energies count from the lowest, in DFT, of a few forms of the layer alone, among them any lower one that it had itself made. These reactions were searched, unless a note says otherwise: the sort that is fastest on the clean face and up to two others, at the roomiest places that the layer leaves, and the likeliest of a few sorts of attack on the inhibitor. For each, the precursor was lowered into the layer from up to 32 starts, held with its bonds half made, and annealed. The lowest structures were climbed to saddles, or scanned along those bonds. Where the top was low, the precursor was also drawn back out by stages, to look for a higher point on its way in. DFT then converged the best path's top and its products, but didn't follow the path between them. A saddle has a negative curvature in DFT along the reacting bonds, and may have soft unstable motions besides. Where none was reached, the top is a structure that springs held, without the springs' energy, which can lie above or below the true saddle. Where the way in has a top too, the values are for the one whose free energy at 500 K is estimated to be higher, and each rate takes whichever is higher by its own method and temperature. A second learned potential also annealed some of the best structures, and its structure is used where DFT found that clearly lower. A lower pose or path, or another reaction altogether, may exist.", "states": "All of these are r²SCAN+rVV10's, unless a key names another method. An atom's number is its place in the cell, and a bonded neighbour is any atom within about 1.3 times the sum of the covalent radii, which at a saddle can be a mere contact. Energies count from the surface before the step, with any arriving gas far away. A slab's gap and edges are those of the whole thin slab at its k-points, surface states and underside included, so they aren't the material's own. The dipole is the whole cell's, and is positive where its positive end is on top. The room above a site is the mean distance to the inhibitors' nearest heavy atom from points 1.5, 3 and 4.5 Å above it, each counted up to 6 Å. Positions are those of the precursor and the atoms that hold it, with the vacuum along +z.", "rates": "Rates are by transition-state theory, from each named method's energies on r²SCAN+rVV10's structures, with a value for each temperature. The spread is the range of the methods' logarithms. rev-vdW-DF2 and optB88-vdW are close kin, so their agreement shows little. Gases are ideal, with their translation, rigid rotation, symmetry number and spin. Calculated vibrations are r²SCAN+rVV10's harmonic ones, of the whole molecule and of the surface's light atoms that it engages. A small imaginary one counts as real, and any under 50 cm⁻¹ is raised to that. Vibrations from the clean face are r²SCAN+rVV10's harmonic ones for the same sort of state without the inhibitor, so they leave out any entropy that crowding takes. Estimated vibrations come from a rule of ours, which turns a gas's rigid motions into soft vibrations and is fitted to calculated ones, so their prefactors are only typical ones. On 919 calculated states, most of them outside that fit, it misses the free energy's thermal part by 12% on average (about 13-fold in a rate at 280 °C), and by far more with bulky ligands, so it's shifted to match a like calculated state where there is one. For a bulky precursor that is bonded or reacting on an insulator's layer, that shift instead comes from fits of ours to how tightly its structure is held, made on about 4,000 calculated states. With each face left out in turn, they miss those states' thermal part by 5% on average (about threefold in a rate at 250 °C). They're less sure in the most crowded states, and at a top that is no saddle. Every site is taken to cover 0.2 nm², to match the calculated one, to ignore its neighbours and to trap each molecule that strikes it while it's empty. Desorption follows from that by detailed balance. “At once” marks a constant over kT/h, about 10¹³ s⁻¹, where this theory fails and no spread is given. A reaction's rate is how fast an unreacted site is converted for good, if that were its only reaction. A product can fall back until its by-product leaves, or until a further step uses it up, which is assumed to take a second. Only the time that a site spends unreacted is counted, so a rate can exceed that step's. The rate includes the wait for a molecule, so it can't exceed the collisions, and methods that all reach that limit may still differ on the barrier. Tunnelling, other conformers and a weakly bound molecule's free gliding are left out, so the spread isn't the whole error. These are single steps on an ideal face, and not rates of growth."}, "known_errors": ["This method's transition states missed our check against measurements: r²SCAN+rVV10 put 18 of 19, mostly of small molecules on silicon and metals, lower against the gas than experiments do, and was off by 0.38 eV on average (76% of their mean size, or 3.7 decades in a rate at 250 °C), and rev-vdW-DF2 by 0.30 eV (59%). A second check judged r²SCAN+rVV10's mean errors by pass marks that we fixed beforehand. Its measurements are mostly of small molecules, and its desorptions mostly of weakly bound ones, near 200 K. The 55 free-energy barriers to desorption from metals were 22% off, mostly too high, which passes, but is no better than guessing one value for all (rev-vdW-DF2 was 30% off, mostly too low, and misses). Without Au and Ag r²SCAN+rVV10's error is 32%, which would miss. The 31 on bare oxides and graphite were 18% off, which passes (rev-vdW-DF2 was 29% off, and misses). The 20 prefactors of desorption were 1.5 decades off, mostly too high, which only just passes, but is no better than guessing one value for all. The 16 free-energy barriers to a first reaction on metals were 26% off, mostly too low, which misses (rev-vdW-DF2 was 26% off, mostly too low, and misses). The 14 free-energy barriers to a layer's decomposition on metals were 51% off, mostly too high, which misses, and is no better than guessing one value for all (rev-vdW-DF2 was 50% off, and misses). The worst was four times too high, in a perfect layer that left its fragments no free site, and 3 more layers gave no value. The 10 chances that a precursor reacts at a collision were 4.2 decades off, too high in 8, which misses, and is no better than guessing one value for all (rev-vdW-DF2 was 4.0 decades off, too high in 8, and misses). About half of those references are our estimates from the dose that saturates a face, whereas the calculation is for its best site. The 12 chances that H₂ or CH₄ reacts at a collision with a metal were 1.6 decades off, too high in 12, which passes (rev-vdW-DF2 was 1.0 decades off, too high in 10, and passes). The 43 full layers' densities were 27% off, which misses. On metals the outcome was right for 42 of 43 molecules that react on heating, and 18 of 27 that leave whole, which misses. Another 5 of its slowest cases hadn't ended. No rate was checked for a precursor of Mo, Ru or Hf, on a native oxide, or for any precursor on a layer.", "The layer is one packing in a small periodic cell, on an ideal slab, and a missing molecule repeats in every cell. A real layer has a range of gaps, and boundaries and dirt, and can spread aside to make room. A co-reactant can also change it, as by hydrolysing a silane's remaining ligands. So these numbers don't say whether a real film grows. No barrier in a layer has been checked against a measurement.", "Forty cases on layers were searched again, from another seed and with twice the effort. In r²SCAN+rVV10, 76 bound states moved by 0.06 eV on average (5% of the binding), and three were lower by 0.2 to 0.9 eV. 126 reactions' tops moved by 0.15 eV (13% of their mean distance from the gas's level): 12 were lower by 0.2 to 1.3 eV, and 14 higher by 0.2 to 1.0. So the fastest rate at 250 °C moved over a hundredfold on 17 of 75 faces. Both searches share their potentials and their rules for sites, and can miss the same path.", "Outside the rates, energies are electronic ones, extrapolated to no smearing, with no zero-point, thermal or entropy terms and no spin–orbit coupling. They hold for this slab and coverage, and the slab's size wasn't varied for this case.", "These are calculated steps on ideal slabs, and no forecast of whether or where a film grows, even where the methods agree. A rule that we built on such steps called 22 of 50 published cases of selective deposition rightly (44%), where always saying “no selectivity” gets 25.", "The Al₂O₃ slab isn't in its lowest form. The values here count from the slab as it was prepared, unless they say otherwise."], "doubts": ["This is one patch of 1.1 nm² of one glass, whose sites differ from each other and from other patches'."], "on_the_full_layer": {"the_layer_alone": {"room_above_the_roomiest_site_Å": 3.3, "gap_eV": {"r²SCAN+rVV10": 4.08, "HSE06-D3(BJ)": 4.98}, "band_edges_from_the_vacuum_eV": {"r²SCAN+rVV10": {"highest_filled": -6.45, "lowest_empty": -2.37}, "HSE06-D3(BJ)": {"highest_filled": -7.12, "lowest_empty": -2.15}}, "dipole_e_Å": -0.4}, "binding": {"value": {"quantity": "adsorption energy of the whole precursor, which is negative where it binds", "eV": {"r²SCAN+rVV10": -0.67, "HSE06-D3(BJ)": -0.7, "optB88-vdW": -0.86, "rev-vdW-DF2": -0.57, "ωB97M-V": -0.71}, "agreement": "The slab's 5 methods with dispersion agree on the sign, and span 0.29 eV, or 43% of r²SCAN+rVV10's value."}, "held_by": "hydrogen bonding of its O to the face's H", "shortest_distances_Å": {"its O to the face's H": 1.97}, "height_of_its_Ru_above_the_undisturbed_layer's_highest_heavy_atom_Å": 1.2, "bader_charge_of_the_bound_molecule_e": -0.01}, "reactions": [{"sort": "addition of the face's O–H to its tmm ligand and its Ru", "equation": "O–H* + Ru(tmm)(CO)₃ → O–Ru(CO)₃(tmm·H)*"}, {"sort": "loss of its CO to the gas", "equation": "Ru(tmm)(CO)₃ → Ru(tmm)(CO)₂* + CO"}], "not_searched": ["No attack on the inhibitor was searched, since none of the usual sorts suits it and this precursor."], "rates": {"celsius": [150, 250, 350], "gas_pressure_Pa": 10, "log10_collisions_with_a_site_per_second": [4.2, 4.2, 4.1], "the_whole_molecule": {"vibrations": "estimated", "entropy_of_adsorption_J_per_mol_K_at_250_C_and_1_bar": -184, "desorption": {"log10_prefactor_per_second_at_250_C": 17.6, "arrhenius_activation_energy_eV_at_250_C": {"r²SCAN+rVV10": 0.55, "optB88-vdW": 0.75, "HSE06-D3(BJ)": 0.59, "ωB97M-V": 0.6}, "log10_rate_constant_per_second": {"r²SCAN+rVV10": [10.9, 12.2, 13.1], "rev-vdW-DF2": [12.1, "at once", "at once"], "optB88-vdW": [8.6, 10.3, 11.5], "HSE06-D3(BJ)": [10.5, 11.9, 12.8], "ωB97M-V": [10.4, 11.8, 12.7], "spread": [3.5, null, null]}}, "log10_share_of_sites_taken_if_it_did_not_react": {"r²SCAN+rVV10": [-6.7, -8.1, -8.9], "rev-vdW-DF2": [-7.8, -9.0, -9.7], "optB88-vdW": [-4.4, -6.2, -7.4], "HSE06-D3(BJ)": [-6.3, -7.7, -8.7], "ωB97M-V": [-6.2, -7.6, -8.6], "spread": [3.4, 2.8, 2.3]}}, "reactions": [{"equation": "O–H* + Ru(tmm)(CO)₃ → O–Ru(CO)₃(tmm·H)*"}, {"equation": "Ru(tmm)(CO)₃ → Ru(tmm)(CO)₂* + CO"}]}}, "on_the_layer_with_one_molecule_missing": {"the_layer_alone": {"room_above_the_roomiest_site_Å": 4.3, "gap_eV": {"r²SCAN+rVV10": 4.16, "HSE06-D3(BJ)": 5.06}, "band_edges_from_the_vacuum_eV": {"r²SCAN+rVV10": {"highest_filled": -6.48, "lowest_empty": -2.32}, "HSE06-D3(BJ)": {"highest_filled": -7.15, "lowest_empty": -2.1}}, "dipole_e_Å": -0.36}, "binding": {"value": {"quantity": "adsorption energy of the whole precursor, which is negative where it binds", "eV": {"r²SCAN+rVV10": -0.74, "HSE06-D3(BJ)": -0.82, "optB88-vdW": -0.95, "rev-vdW-DF2": -0.59, "ωB97M-V": -0.84}, "agreement": "The slab's 5 methods with dispersion agree on the sign, and span 0.36 eV, or 49% of r²SCAN+rVV10's value."}, "held_by": "no bond or hydrogen bond, going by distances", "shortest_distances_Å": {"its H to the face's Al": 2.86}, "height_of_its_Ru_above_the_undisturbed_layer's_highest_heavy_atom_Å": -0.7, "bader_charge_of_the_bound_molecule_e": -0.01}, "reactions": [{"sort": "addition of the face's O–H to its tmm ligand and its Ru", "equation": "O–H* + Ru(tmm)(CO)₃ → O–Ru(CO)₃(tmm·H)*"}, {"sort": "loss of its CO to the gas", "equation": "Ru(tmm)(CO)₃ → Ru(tmm)(CO)₂* + CO", "outcome": "DFT converged a saddle, which in the learned potential leads from the whole precursor to the products. On the way in between the inhibitors, the potential found no hump that lay above both its own top of the reaction and a level 1.1 eV under the gas.", "values": [{"quantity": "energy of the saddle, from the layer and the gas apart", "eV": {"r²SCAN+rVV10": 0.97, "HSE06-D3(BJ)": 0.99, "optB88-vdW": 0.74, "rev-vdW-DF2": 1.2, "ωB97M-V": 0.65}, "agreement": "The slab's 5 methods with dispersion agree on the sign, and span 0.55 eV, or 57% of r²SCAN+rVV10's value."}, {"quantity": "barrier, from the bound precursor to the saddle", "eV": {"r²SCAN+rVV10": 1.71, "HSE06-D3(BJ)": 1.8, "optB88-vdW": 1.69, "rev-vdW-DF2": 1.79, "ωB97M-V": 1.5}, "agreement": "The slab's 5 methods with dispersion span 0.30 eV, or 18% of r²SCAN+rVV10's value."}, {"quantity": "that top less the same reaction's on the clean face, each from its own reactants apart, in its own cell and at its own best site, which needn't be the same one", "eV": {"r²SCAN+rVV10": 0.18, "HSE06-D3(BJ)": 0.24, "optB88-vdW": 0.17, "rev-vdW-DF2": 0.32, "ωB97M-V": -0.05}, "agreement": "The slab's 5 methods with dispersion disagree on the sign, and span 0.37 eV, or 206% of r²SCAN+rVV10's value."}, {"quantity": "reaction energy with all the products on the surface, from the layer and the gas apart", "eV": {"r²SCAN+rVV10": 0.91, "HSE06-D3(BJ)": 0.92, "optB88-vdW": 0.73, "rev-vdW-DF2": 1.18, "ωB97M-V": 0.51}, "agreement": "The slab's 5 methods with dispersion agree on the sign, and span 0.67 eV, or 74% of r²SCAN+rVV10's value."}, {"quantity": "reaction energy with its last product in the gas, from the layer and the gas apart", "eV": {"r²SCAN+rVV10": 1.01, "HSE06-D3(BJ)": 0.95, "optB88-vdW": 0.86, "rev-vdW-DF2": 1.19, "ωB97M-V": 0.64}, "agreement": "The slab's 5 methods with dispersion agree on the sign, and span 0.55 eV, or 54% of r²SCAN+rVV10's value."}], "states": [{"state": "the reaction's top", "energy_eV": 0.97, "lengths_Å": {"Ru136–O107": 2.71, "Ru136–C147": 2.89}, "height_of_its_Ru_above_the_undisturbed_layer's_highest_heavy_atom_Å": -0.9, "bonded_neighbours_Å": {"O107": "H108 0.96, Al73 1.83", "Ru136": "C149 1.88, C151 1.88, C138 2.07, C140 2.13, C139 2.25, C137 2.33", "C147": "O148 1.14"}, "bader_charges_e": {"O107": -1.37, "Ru136": 0.87, "C147": 1.18}, "gap_eV": {"r²SCAN+rVV10": 2.82, "HSE06-D3(BJ)": 3.76}, "dipole_e_Å": -0.55}, {"state": "the products on the surface", "energy_eV": 0.91, "lengths_Å": {"Ru136–O107": 2.4, "Ru136–C147": 3.32}, "height_of_its_Ru_above_the_undisturbed_layer's_highest_heavy_atom_Å": -1.1, "bonded_neighbours_Å": {"O107": "H108 0.96, Al73 1.85", "Ru136": "C149 1.87, C151 1.89, C138 2.07, C140 2.15, C139 2.23, C137 2.31", "C147": "O148 1.13"}, "bader_charges_e": {"O107": -1.36, "Ru136": 0.89, "C147": 1.21}, "gap_eV": {"r²SCAN+rVV10": 3.17, "HSE06-D3(BJ)": 3.91}, "dipole_e_Å": -0.63}, {"state": "the surface without what leaves", "energy_eV": 1.01, "lengths_Å": {"Ru136–O107": 2.33}, "height_of_its_Ru_above_the_undisturbed_layer's_highest_heavy_atom_Å": -1.2, "bonded_neighbours_Å": {"O107": "H108 0.96, Al73 1.84, Ru136 2.33", "Ru136": "C149 1.87, C151 1.89, C138 2.07, C140 2.16, C139 2.25, C137 2.27, O107 2.33"}, "bader_charges_e": {"O107": -1.36, "Ru136": 0.9}, "gap_eV": {"r²SCAN+rVV10": 2.95, "HSE06-D3(BJ)": 3.74}, "dipole_e_Å": -0.73}]}], "not_searched": ["No attack on the inhibitor was searched, since none of the usual sorts suits it and this precursor."], "rates": {"celsius": [150, 250, 350], "gas_pressure_Pa": 10, "log10_collisions_with_a_site_per_second": [4.2, 4.2, 4.1], "the_whole_molecule": {"vibrations": "estimated", "entropy_of_adsorption_J_per_mol_K_at_250_C_and_1_bar": -184, "desorption": {"log10_prefactor_per_second_at_250_C": 17.6, "arrhenius_activation_energy_eV_at_250_C": {"r²SCAN+rVV10": 0.63, "rev-vdW-DF2": 0.48, "optB88-vdW": 0.84, "HSE06-D3(BJ)": 0.7, "ωB97M-V": 0.73}, "log10_rate_constant_per_second": {"r²SCAN+rVV10": [10.0, 11.5, 12.5], "rev-vdW-DF2": [11.8, 12.9, "at once"], "optB88-vdW": [7.5, 9.5, 10.7], "HSE06-D3(BJ)": [9.2, 10.8, 11.9], "ωB97M-V": [8.8, 10.5, 11.6], "spread": [4.3, 3.4, null]}}, "log10_share_of_sites_taken_if_it_did_not_react": {"r²SCAN+rVV10": [-5.8, -7.3, -8.3], "rev-vdW-DF2": [-7.6, -8.7, -9.5], "optB88-vdW": [-3.3, -5.3, -6.6], "HSE06-D3(BJ)": [-4.9, -6.6, -7.7], "ωB97M-V": [-4.6, -6.3, -7.5], "spread": [4.3, 3.4, 2.9]}}, "reactions": [{"equation": "O–H* + Ru(tmm)(CO)₃ → O–Ru(CO)₃(tmm·H)*"}, {"equation": "Ru(tmm)(CO)₃ → Ru(tmm)(CO)₂* + CO", "vibrations": "calculated and from the clean face and estimated", "over_its_transition_state_from_the_bound_molecule": {"log10_prefactor_per_second_at_250_C": 13.0, "arrhenius_activation_energy_eV_at_250_C": {"r²SCAN+rVV10": 1.69, "rev-vdW-DF2": 1.78, "optB88-vdW": 1.68, "HSE06-D3(BJ)": 1.79, "ωB97M-V": 1.48}, "log10_rate_constant_per_second": {"r²SCAN+rVV10": [-7.1, -3.3, -0.7], "rev-vdW-DF2": [-8.1, -4.1, -1.3], "optB88-vdW": [-7.0, -3.1, -0.5], "HSE06-D3(BJ)": [-8.3, -4.2, -1.4], "ωB97M-V": [-4.6, -1.2, 1.1], "spread": [3.7, 3.0, 2.5]}}, "log10_reverse_rate_constant_per_second": {"r²SCAN+rVV10": [11.5, 11.6, 11.7], "rev-vdW-DF2": [12.0, 12.0, 12.0], "optB88-vdW": [12.1, 12.1, 12.1], "HSE06-D3(BJ)": [11.4, 11.5, 11.6], "ωB97M-V": [10.5, 10.8, 11.0], "spread": [1.6, 1.3, 1.1]}, "desorption_of_its_by_product": "at once", "log10_chance_that_a_colliding_molecule_reacts_before_it_leaves": {"r²SCAN+rVV10": [-17.2, -14.8, -13.1], "rev-vdW-DF2": [-19.9, -17.0, -15.0], "optB88-vdW": [-14.5, -12.6, -11.3], "HSE06-D3(BJ)": [-17.4, -15.0, -13.3], "ωB97M-V": [-13.4, -11.7, -10.6], "spread": [6.5, 5.3, 4.4]}, "log10_rate_per_site_per_second_if_it_were_the_only_reaction": {"r²SCAN+rVV10": [-12.9, -10.6, -9.0], "rev-vdW-DF2": [-15.7, -12.8, -10.8], "optB88-vdW": [-10.3, -8.4, -7.2], "HSE06-D3(BJ)": [-13.2, -10.8, -9.2], "ωB97M-V": [-9.2, -7.6, -6.4], "spread": [6.5, 5.2, 4.4]}}]}}, "run_times": ["annealing of the layer with the learned potential PET-MAD and D3(BJ), 2 runs (135 to 147 atoms): 353 to 649 s each on 16 vCPUs (AMD EPYC, Intel Xeon).", "search for the precursor's poses on the layer with the learned potential PET-MAD and D3(BJ), 2 runs (152 to 164 atoms): 1,469 to 2,047 s each on 16 vCPUs (AMD EPYC).", "search for the precursor's reaction in the layer with the learned potential PET-MAD and D3(BJ), 4 runs (152 to 164 atoms): 2,869 to 3,727 s each on 16 vCPUs (AMD EPYC, Intel Xeon).", "r²SCAN+rVV10 relaxation of a molecule in the DFT code, with the learned potential PET-MAD choosing the steps, 2 runs (2 to 17 atoms): 14 to 42 s each on 8 vCPUs (AMD EPYC).", "r²SCAN+rVV10 single point of a molecule in the DFT code, with a search for lower electronic states, 2 runs (2 to 17 atoms): 18 to 45 s each on 8 vCPUs (AMD EPYC).", "r²SCAN+rVV10 relaxation, with the learned potential PET-MAD choosing the steps, 20 runs (135 to 164 atoms): 26 to 159 s each on 16 vCPUs (AMD EPYC, Intel Xeon).", "anneals by molecular dynamics, and relaxations with a learned potential, and not DFT, 8 runs (152 to 164 atoms): 149 to 175 s each on one shared H100.", "r²SCAN+rVV10 single point, with a search for lower electronic states, 14 runs (135 to 164 atoms): 55 to 238 s each on 16 vCPUs (AMD EPYC, Intel Xeon).", "r²SCAN+rVV10 search for a saddle in the DFT code, with the learned potential PET-MAD choosing the steps, 5 runs (152 to 164 atoms): 141 to 500 s each on 16 vCPUs (AMD EPYC).", "rev-vdW-DF2 single point, with a search for lower electronic states, 2 runs (135 to 147 atoms): 52 to 55 s each on 16 vCPUs (AMD EPYC).", "optB88-vdW single point, with a search for lower electronic states, 2 runs (135 to 147 atoms): 37 to 46 s each on 16 vCPUs (AMD EPYC).", "HSE06-D3(BJ) single point, with a search for lower electronic states, 2 runs (135 to 147 atoms): 12 to 17 s each on one H200.", "ωB97M-V single point, with a search for lower electronic states, 2 runs (135 to 147 atoms): 23 to 26 s each on one H200.", "rev-vdW-DF2 single point of a molecule in the DFT code, with a search for lower electronic states, 2 runs (2 to 17 atoms): 12 to 36 s each on 8 vCPUs (AMD EPYC).", "optB88-vdW single point of a molecule in the DFT code, with a search for lower electronic states, 2 runs (2 to 17 atoms): 10 to 38 s each on 8 vCPUs (AMD EPYC).", "HSE06-D3(BJ) single point of a molecule in the DFT code, with a search for lower electronic states (17 atoms): 16 s on one H200.", "ωB97M-V single point of a molecule in the DFT code, with a search for lower electronic states (17 atoms): 24 s on one H200.", "HSE06-D3(BJ) single point of a molecule in the DFT code, with a search for lower electronic states (2 atoms): 11 s on 8 vCPUs (AMD EPYC).", "ωB97M-V single point of a molecule in the DFT code, with a search for lower electronic states (2 atoms): 28 s on 8 vCPUs (AMD EPYC).", "rev-vdW-DF2 single points on 6 structures in the DFT code, with a search for lower electronic states, 2 runs (152 to 164 atoms): 364 to 387 s each on 16 vCPUs (AMD EPYC).", "optB88-vdW single points on 6 structures in the DFT code, with a search for lower electronic states, 2 runs (152 to 164 atoms): 309 to 342 s each on 16 vCPUs (AMD EPYC).", "HSE06-D3(BJ) single points on 6 structures in the DFT code, with a search for lower electronic states, 2 runs (152 to 164 atoms): 1,379 to 1,433 s each on 16 vCPUs (AMD EPYC).", "ωB97M-V single points on 6 structures in the DFT code, with a search for lower electronic states, 2 runs (152 to 164 atoms): 4,818 to 5,326 s each on 16 vCPUs (AMD EPYC).", "r²SCAN+rVV10 force constants by finite differences in the DFT code, 4 runs (152 atoms): 590 to 731 s each on 16 vCPUs (AMD EPYC).", "r²SCAN+rVV10 force constants by finite differences in the DFT code (17 atoms): 810 s on 8 vCPUs (AMD EPYC)."]}